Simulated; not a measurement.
{"film": "amorphous InGaZnO₄ (cooled at 270 K/ps)", "defect": "none", "method": "Plane-wave PAW DFT in VASP 6.6.1, with the potentials In_d, Ga_d_GW, Zn, O and H, at 450 eV, in a periodic amorphous cell of about 72 metal atoms, made self-consistent at the one k-point (¼, ¼, ¼). Each run begins with a rough one in PBEsol, which in a charged cell gives a BRMIX warning, as it starts from neutral atoms. Every run is a single point at a structure that r²SCAN relaxed in our DFT code, in a cell that a learned potential had quenched. The O K edge is the absorption of X-rays by one O's 1s electron, in the dipole approximation, as the mean of three polarisations. The cell is made self-consistent, without spin, with a whole 1s electron or half of one taken from that O and from the cell, in the meta-GGA r²SCAN or LAK. With that density held, the empty levels are found at four special k-points. A line's energy is its level, plus the cost in total energy of the whole hole in the same functional, plus one constant for each method, which puts crystalline ZnO's highest peak at 537.6 eV, the median of seven published spectra, which span 1.1 eV. Lines are Gaussians, 1 eV wide at half height, and there are no vibrations or excitations of a second electron. Everything is for 528 to 548 eV. The edge is where the cross-section first reaches 0.25 Mb, the mean energy is weighted by it, and a peak is a maximum that stands out by 3% of the highest. An initial-state shift is the depth of r²SCAN's 1s level with no hole, less the mean in the perfect cell. The O were drawn at random. In, Ga and Zn count as bonded to O within 2.65, 2.35 and 2.5 Å, and to H within 2.45, 2.2 and 2.25, and H to O within 1.3.", "film's_making": "The film is modelled by 8 cubic, periodic and stoichiometric cells of 168 atoms, with no surface and no hydrogen of their own. A learned potential cooled each from a melt, at 270 K/ps from 1,900 to 700 K, at no pressure. r²SCAN relaxed the cells to zero pressure, though a cube keeps a shear stress of about 1 GPa, and aged them: it put a vacancy (neutral, and +2) or a proton at each O, or a hydride beside each metal atom, relaxed, undid that and relaxed again, and kept any form that was over 0.04 eV lower with no O–O or metal–metal bond. A wider search can still find lower ones. A sputtered or ALD film isn't made so, and its structure may differ.", "known_errors": "At three sites in r²SCAN with a whole hole, a 3×3×3 mesh in place of the four k-points changed the cross-section by 1% on average, and moved the edge and peaks by at most 0.1 eV, though a faint peak can come or go. No larger cell was tried, and no second code has repeated a spectrum.", "lab_check": "Six measured peaks of crystalline β-Ga₂O₃, In₂O₃ and Mg(OH)₂ were compared with our nearest ones. On the scale that we had fixed beforehand, from the highest peaks of ZnO and MgO, r²SCAN's with a whole hole were 1.0 eV off on average, or 30% of the peaks' spacing, which misses our bar of 15%. That matched different peaks of MgO, so after seeing the spectra we set the scale here on ZnO alone. On it the miss is 0.5 eV (15%) with a whole hole in either functional, which is no fresh test. Half a hole does as well on the oxides, but gives no separate first peak in the hydroxide. The heights weren't checked, and we found no measured spectrum of a film like these or of a defect.", "series": "O K edges: perfect cells of amorphous InGaZnO₄ (cooled at 270 K/ps)", "cell": {"name": "cell 2", "atoms": "In24 Ga24 Zn24 O96", "side_Å": 13.05, "film's_density_g/cm³": 5.75}, "atoms": [{"O": "atom 146", "neighbours_(and_how_many_O_each_metal_has)": "Ga at 1.84 Å (4 O), Zn at 1.98 Å (4 O), Zn at 2.15 Å (4 O), In at 2.20 Å (5 O)", "initial-state_shift_in_r²SCAN_eV": 0.36, "cross-section_in_Mb_at_every_0.5_eV_from_528_eV": {"r²SCAN, whole hole": "0.00 0.00 0.00 0.00 0.00 0.00 0.02 0.08 0.18 0.35 0.63 0.95 1.14 1.05 0.86 0.75 0.69 0.65 0.71 0.84 0.94 0.86 0.73 0.63 0.55 0.47 0.43 0.39 0.38 0.44 0.51 0.52 0.49 0.45 0.41 0.37 0.33 0.32 0.37 0.40 0.38"}, "peaks_in_eV_(and_Mb)": {"r²SCAN, whole hole": "534.1 (1.14), 538.0 (0.94), 543.3 (0.52)", "r²SCAN, half a hole": "534.4 (1.02), 538.3 (1.15), 543.6 (0.64), 547.3 (0.47)", "LAK, whole hole": "534.0 (1.09), 537.8 (0.89), 543.2 (0.51)"}, "edge_eV": {"r²SCAN, whole hole": 532.23, "r²SCAN, half a hole": 532.14, "LAK, whole hole": 532.12}, "mean_energy_eV": {"r²SCAN, whole hole": 538.78, "r²SCAN, half a hole": 539.09, "LAK, whole hole": 538.74}}, {"O": "atom 109", "neighbours_(and_how_many_O_each_metal_has)": "Ga at 1.80 Å (4 O), Zn at 1.94 Å (4 O), In at 2.12 Å (5 O)", "initial-state_shift_in_r²SCAN_eV": 0.05, "cross-section_in_Mb_at_every_0.5_eV_from_528_eV": {"r²SCAN, whole hole": "0.00 0.00 0.00 0.00 0.00 0.01 0.03 0.13 0.30 0.49 0.67 0.83 0.95 0.94 0.81 0.73 0.72 0.68 0.69 0.73 0.72 0.71 0.64 0.57 0.54 0.56 0.58 0.57 0.57 0.48 0.37 0.39 0.41 0.38 0.34 0.32 0.32 0.32 0.33 0.36 0.39"}, "peaks_in_eV_(and_Mb)": {"r²SCAN, whole hole": "534.2 (0.97), 537.6 (0.73), 541.0 (0.58), 544.0 (0.41)", "r²SCAN, half a hole": "534.6 (0.98), 538.2 (0.91), 541.7 (0.79)", "LAK, whole hole": "534.1 (0.98), 537.5 (0.71), 541.9 (0.55), 543.8 (0.40)"}, "edge_eV": {"r²SCAN, whole hole": 531.87, "r²SCAN, half a hole": 531.82, "LAK, whole hole": 531.74}, "mean_energy_eV": {"r²SCAN, whole hole": 538.68, "r²SCAN, half a hole": 538.99, "LAK, whole hole": 538.6}}, {"O": "atom 82", "neighbours_(and_how_many_O_each_metal_has)": "Ga at 1.84 Å (4 O), In at 2.05 Å (4 O), In at 2.20 Å (6 O)", "initial-state_shift_in_r²SCAN_eV": 0.26, "cross-section_in_Mb_at_every_0.5_eV_from_528_eV": {"r²SCAN, whole hole": "0.00 0.00 0.00 0.00 0.00 0.02 0.09 0.18 0.30 0.51 0.71 0.82 0.95 1.03 0.95 0.83 0.73 0.67 0.68 0.74 0.76 0.76 0.74 0.69 0.57 0.44 0.37 0.33 0.28 0.27 0.30 0.33 0.33 0.33 0.35 0.37 0.39 0.36 0.35 0.34 0.32"}, "peaks_in_eV_(and_Mb)": {"r²SCAN, whole hole": "534.5 (1.03), 538.4 (0.76), 545.9 (0.39)", "r²SCAN, half a hole": "535.0 (1.04), 539.1 (1.01), 545.6 (0.44)", "LAK, whole hole": "534.5 (1.02), 538.3 (0.73), 545.9 (0.37)"}, "edge_eV": {"r²SCAN, whole hole": 531.82, "r²SCAN, half a hole": 531.64, "LAK, whole hole": 531.82}, "mean_energy_eV": {"r²SCAN, whole hole": 538.34, "r²SCAN, half a hole": 538.61, "LAK, whole hole": 538.31}}, {"O": "atom 143", "neighbours_(and_how_many_O_each_metal_has)": "Zn at 1.89 Å (4 O), Zn at 1.97 Å (5 O), In at 2.09 Å (6 O)", "initial-state_shift_in_r²SCAN_eV": -0.46, "cross-section_in_Mb_at_every_0.5_eV_from_528_eV": {"r²SCAN, whole hole": "0.00 0.00 0.00 0.00 0.03 0.07 0.15 0.32 0.58 0.79 0.80 0.80 0.83 0.72 0.56 0.49 0.51 0.52 0.56 0.72 0.89 0.92 0.81 0.69 0.59 0.51 0.46 0.42 0.39 0.38 0.39 0.37 0.35 0.38 0.39 0.38 0.36 0.35 0.36 0.38 0.41"}, "peaks_in_eV_(and_Mb)": {"r²SCAN, whole hole": "533.9 (0.84), 538.3 (0.93), 544.8 (0.39)", "r²SCAN, half a hole": "533.9 (0.91), 538.4 (1.02), 544.4 (0.48)", "LAK, whole hole": "533.7 (0.81), 538.2 (0.89), 544.7 (0.39)"}, "edge_eV": {"r²SCAN, whole hole": 531.33, "r²SCAN, half a hole": 531.15, "LAK, whole hole": 531.28}, "mean_energy_eV": {"r²SCAN, whole hole": 538.5, "r²SCAN, half a hole": 538.62, "LAK, whole hole": 538.49}}, {"O": "atom 155", "neighbours_(and_how_many_O_each_metal_has)": "Ga at 1.87 Å (4 O), Ga at 1.88 Å (4 O), In at 2.20 Å (6 O)", "initial-state_shift_in_r²SCAN_eV": 0.07, "cross-section_in_Mb_at_every_0.5_eV_from_528_eV": {"r²SCAN, whole hole": "0.00 0.00 0.00 0.00 0.00 0.00 0.01 0.05 0.13 0.26 0.45 0.67 0.93 1.13 1.05 0.98 0.99 0.90 0.83 0.88 0.96 0.96 0.81 0.68 0.66 0.57 0.42 0.34 0.30 0.27 0.24 0.23 0.23 0.23 0.26 0.30 0.32 0.32 0.33 0.33 0.30"}, "peaks_in_eV_(and_Mb)": {"r²SCAN, whole hole": "534.6 (1.13), 538.2 (0.98)", "r²SCAN, half a hole": "537.9 (1.26), 546.7 (0.37)", "LAK, whole hole": "534.6 (1.08), 538.2 (0.96), 547.2 (0.32)"}, "edge_eV": {"r²SCAN, whole hole": 532.46, "r²SCAN, half a hole": 532.51, "LAK, whole hole": 532.44}, "mean_energy_eV": {"r²SCAN, whole hole": 538.37, "r²SCAN, half a hole": 538.78, "LAK, whole hole": 538.35}}, {"O": "atom 91", "neighbours_(and_how_many_O_each_metal_has)": "Ga at 1.86 Å (4 O), Zn at 1.95 Å (4 O), In at 2.09 Å (4 O)", "initial-state_shift_in_r²SCAN_eV": 0.52, "cross-section_in_Mb_at_every_0.5_eV_from_528_eV": {"r²SCAN, whole hole": "0.00 0.00 0.00 0.00 0.00 0.00 0.02 0.06 0.15 0.33 0.61 0.92 1.15 1.32 1.39 1.16 0.86 0.69 0.69 0.67 0.55 0.50 0.48 0.45 0.43 0.38 0.37 0.37 0.36 0.32 0.31 0.33 0.38 0.39 0.37 0.36 0.37 0.38 0.39 0.42 0.46"}, "peaks_in_eV_(and_Mb)": {"r²SCAN, whole hole": "534.9 (1.40)", "r²SCAN, half a hole": "535.1 (1.64)", "LAK, whole hole": "534.7 (1.33)"}, "edge_eV": {"r²SCAN, whole hole": 532.32, "r²SCAN, half a hole": 532.25, "LAK, whole hole": 532.24}, "mean_energy_eV": {"r²SCAN, whole hole": 538.42, "r²SCAN, half a hole": 538.7, "LAK, whole hole": 538.37}}, {"O": "atom 88", "neighbours_(and_how_many_O_each_metal_has)": "Zn at 1.94 Å (4 O), In at 2.05 Å (5 O), In at 2.06 Å (5 O)", "initial-state_shift_in_r²SCAN_eV": -0.67, "cross-section_in_Mb_at_every_0.5_eV_from_528_eV": {"r²SCAN, whole hole": "0.00 0.00 0.00 0.00 0.03 0.09 0.21 0.44 0.62 0.65 0.71 0.68 0.56 0.54 0.62 0.73 0.81 0.83 0.80 0.76 0.66 0.60 0.58 0.53 0.46 0.41 0.39 0.38 0.39 0.38 0.39 0.41 0.43 0.47 0.48 0.45 0.41 0.42 0.45 0.43 0.39"}, "peaks_in_eV_(and_Mb)": {"r²SCAN, whole hole": "533.1 (0.72), 536.3 (0.83), 544.9 (0.48), 547.0 (0.45)", "r²SCAN, half a hole": "533.0 (0.84), 536.4 (0.95), 544.4 (0.56), 546.5 (0.52)", "LAK, whole hole": "533.0 (0.71), 536.1 (0.80), 544.9 (0.48), 546.8 (0.43)"}, "edge_eV": {"r²SCAN, whole hole": 531.09, "r²SCAN, half a hole": 530.95, "LAK, whole hole": 530.98}, "mean_energy_eV": {"r²SCAN, whole hole": 538.65, "r²SCAN, half a hole": 538.79, "LAK, whole hole": 538.58}}, {"O": "atom 116", "neighbours_(and_how_many_O_each_metal_has)": "Ga at 1.80 Å (4 O), Zn at 1.93 Å (5 O), In at 2.10 Å (6 O)", "initial-state_shift_in_r²SCAN_eV": -0.57, "cross-section_in_Mb_at_every_0.5_eV_from_528_eV": {"r²SCAN, whole hole": "0.00 0.00 0.00 0.00 0.00 0.02 0.05 0.14 0.27 0.41 0.55 0.66 0.73 0.82 0.87 0.92 0.98 0.99 0.96 0.82 0.70 0.65 0.60 0.56 0.52 0.47 0.45 0.48 0.50 0.48 0.49 0.48 0.44 0.42 0.39 0.35 0.32 0.31 0.28 0.27 0.28"}, "peaks_in_eV_(and_Mb)": {"r²SCAN, whole hole": "536.6 (0.99), 541.9 (0.50)", "r²SCAN, half a hole": "536.9 (1.11), 542.8 (0.65)", "LAK, whole hole": "536.0 (1.02), 542.1 (0.50)"}, "edge_eV": {"r²SCAN, whole hole": 531.93, "r²SCAN, half a hole": 531.93, "LAK, whole hole": 531.92}, "mean_energy_eV": {"r²SCAN, whole hole": 538.67, "r²SCAN, half a hole": 539.03, "LAK, whole hole": 538.63}}], "mean_spectrum_of_those_atoms": {"cross-section_in_Mb_at_every_0.5_eV_from_528_eV": {"r²SCAN, whole hole": "0.00 0.00 0.00 0.00 0.01 0.03 0.07 0.18 0.32 0.47 0.64 0.79 0.90 0.94 0.89 0.82 0.79 0.74 0.74 0.77 0.77 0.74 0.67 0.60 0.54 0.48 0.44 0.41 0.40 0.38 0.37 0.38 0.38 0.38 0.37 0.36 0.35 0.35 0.36 0.37 0.37", "r²SCAN, half a hole": "0.00 0.00 0.00 0.01 0.02 0.05 0.11 0.21 0.33 0.46 0.57 0.69 0.80 0.90 0.94 0.95 0.90 0.86 0.86 0.91 0.96 0.94 0.88 0.81 0.73 0.64 0.57 0.53 0.49 0.48 0.47 0.47 0.47 0.46 0.44 0.42 0.40 0.40 0.40 0.41 0.40", "LAK, whole hole": "0.00 0.00 0.00 0.00 0.01 0.03 0.09 0.20 0.33 0.49 0.66 0.80 0.89 0.91 0.85 0.81 0.77 0.72 0.71 0.74 0.74 0.71 0.64 0.57 0.51 0.45 0.41 0.40 0.39 0.38 0.37 0.38 0.38 0.38 0.37 0.36 0.35 0.34 0.35 0.36 0.36"}, "peaks_in_eV_(and_Mb)": {"r²SCAN, whole hole": "534.4 (0.95), 537.8 (0.77)", "r²SCAN, half a hole": "535.3 (0.95), 538.1 (0.96)", "LAK, whole hole": "534.3 (0.91), 537.7 (0.74)"}, "edge_eV": {"r²SCAN, whole hole": 531.77, "r²SCAN, half a hole": 531.67, "LAK, whole hole": 531.7}, "mean_energy_eV": {"r²SCAN, whole hole": 538.55, "r²SCAN, half a hole": 538.83, "LAK, whole hole": 538.51}}, "run_times": ["r²SCAN ground state, with core levels and field gradients, in VASP (168 atoms): 799 s on 16 vCPUs (AMD EPYC).", "r²SCAN single point with a core hole, and its absorption at that density, in VASP, 8 runs (168 atoms): 1,516 to 2,814 s each on 16 vCPUs (AMD EPYC, Intel Xeon).", "r²SCAN single point with half a core hole, and its absorption at that density, in VASP, 8 runs (168 atoms): 2,097 to 2,517 s each on 16 vCPUs (AMD EPYC, Intel Xeon).", "LAK single point with a core hole, and its absorption at that density, in VASP, 8 runs (168 atoms): 1,964 to 3,076 s each on 16 vCPUs (AMD EPYC, Intel Xeon).", "LAK ground state, with core levels and field gradients, in VASP (168 atoms): 852 s on 16 vCPUs (Intel Xeon)."]}